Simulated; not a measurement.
{"formula": "YCuO2", "space_group": "P6_3/mmc", "property": "thermal expansion", "method": {"name": "the quasi-harmonic approximation to first order (Grüneisen's relation), by finite displacements in r²SCAN", "program": "The DFT code for the forces and stresses, with our own scripts for the phonons and their sums", "known_error": "In our test of r²SCAN on 31 insulators without moments, mostly simple and all bonded in three dimensions, the mean coefficient near 300 K was typically 9% from the measured one, and nine in ten were within 20%, while the seven whose axes were compared, all uniaxial, were typically 1 × 10⁻⁶/K off along an axis and 4 at worst, which a crystal that expands more may exceed."}, "notes": ["The phonons are frozen waves at 4 special wavevectors, in supercells of up to 32 atoms, with the crystal pulled and pushed by up to 0.8%.", "The modes and the stiffness are kept as at 0 K, so above 300 K a real crystal's coefficient usually rises further than these do.", "The full quasi-harmonic approximation, which lets the crystal soften as it swells and here, as a simplification, takes each frequency as a straight line in the strain, tends to overshoot in insulators.", "The listed modes are at the volume of 0 K, and their Grüneisen parameters are for pressure from all sides. A single mode's is less sure than a group's, above all at a low frequency.", "Left out are defects, melting and other changes of phase, and any anharmonicity beyond the modes' shift with strain.", "A mean coefficient is over the directions, and at one temperature unless a range is named. The bulk moduli are Reuss's bound. Those at 0 and 300 K are the static lattice's at those temperatures' volumes, so they have only the softening that comes from swelling. The modes are grouped by frequency, and their Grüneisen parameters are weighted by heat capacity. Those, the thermal pressures and any compliances are at the volume of 0 K with zero-point motion, and the mean coefficient is the thermal pressure over three times the modulus there.", "Wavevectors q are in the reciprocal axes of the conventional cell.", "The remaining notes are on the crystal's structure and ground state.", "r²SCAN binds monovalent Cu in oxides too weakly against divalent Cu and the metal, by about 0.1 eV for each Cu atom in our test against measurement. So it makes Cu₂O unstable against CuO and Cu, though the real one is stable.", "r²SCAN puts Cu's and Ag's filled d levels too high, so such a compound's gap is typically 0.8 to 1.5 eV too narrow, and can close."], "structure": {"cell": {"a": 3.533, "c": 11.329}, "sites": [["Y", "2a", 0, 0, 0], ["Cu", "2c", "1/3", "2/3", 0.25], ["O", "4f", "1/3", "2/3", 0.0904]], "relaxed_in": "r²SCAN", "starting_structure": "a calculated one from the Materials Project"}, "values": {"mean_linear_expansion_at_300_K_1e-6_per_K": 2.5, "expansion_by_axis_at_300_K_1e-6_per_K": {"a": 3.6, "b": 3.6, "c": 0.3}, "thermal_pressure_by_axis_at_300_K_MPa_per_K": {"a": 0.95, "b": 0.95, "c": 0.73}, "compliances_at_0_K_per_TPa": {"S11 + S12": 5.07, "S13": -1.63, "S33": 4.57}, "mean_linear_expansion_by_temperature_1e-6_per_K": {"100 K": -1.2, "200 K": 1.2, "300 K": 2.5, "400 K": 3.2, "500 K": 3.5, "700 K": 3.9, "1000 K": 4.1, "1300 K": 4.2}, "mean_linear_expansion_from_300_to_1000_K_1e-6_per_K": 3.7, "fully_quasi_harmonic_expansion_at_300_K_1e-6_per_K": 2.6, "mean_gruneisen_parameter_at_300_K": 0.42, "mean_frequency_by_half_of_the_modes_cm-1": {"lower": 140, "upper": 461}, "gruneisen_parameter_by_half_of_the_modes": {"lower": -0.3, "upper": 1.5}, "part_of_mean_expansion_by_half_of_the_modes_1e-6_per_K": {"lower": -1.2, "upper": 3.7}, "thermal_pressure_at_300_K_MPa_per_K": 0.92, "zero_point_swelling_percent_of_volume": 0.55, "volume_at_300_K_Å3_per_atom": 15.39, "density_at_300_K_g_per_cm3": 4.97, "static_bulk_modulus_GPa": 124, "bulk_modulus_at_0_K_GPa": 122, "bulk_modulus_at_300_K_GPa": 122, "heat_capacity_at_constant_pressure_at_300_K_J_per_K_mol_atoms": 20.4, "specific_heat_at_300_K_J_per_g_K": 0.442, "calculated_wavevectors": [{"at": "A", "percent_of_zone": 6.2, "modes_as_cm-1_and_gruneisen_parameter": [[25, -4.6], [25, -4.6], [25, -4.6], [25, -4.6], [108, 1.1], [108, 1.1], [120, -0.2], [120, -0.2], [120, -0.2], [120, -0.2], [267, 1.08], [267, 1.08], [308, 2.21], [308, 2.21], [308, 2.21], [308, 2.21], [382, 1.34], [382, 1.34], [382, 1.34], [382, 1.34], [672, 1.11], [672, 1.11], [724, 1.13], [724, 1.13]]}, {"at": "q = (1/4, 0, 1/2)", "percent_of_zone": 37.5, "modes_as_cm-1_and_gruneisen_parameter": [[74, -1.1], [74, -1.1], [86, -0.2], [86, -0.2], [111, -0.3], [111, -0.3], [128, 0.2], [128, 0.2], [187, 0.88], [187, 0.88], [227, 1.4], [227, 1.4], [320, 2.07], [320, 2.07], [357, 1.52], [357, 1.52], [373, 1.39], [373, 1.39], [445, 1.41], [445, 1.41], [613, 1.22], [613, 1.22], [673, 1.18], [673, 1.18]]}, {"at": "L", "percent_of_zone": 18.8, "modes_as_cm-1_and_gruneisen_parameter": [[60, -4.1], [60, -4.1], [96, -1.9], [96, -1.9], [96, -0.6], [96, -0.6], [149, 0.7], [149, 0.7], [184, 1.09], [184, 1.09], [285, 1.99], [285, 1.99], [334, 1.85], [334, 1.85], [346, 1.4], [346, 1.4], [361, 1.52], [361, 1.52], [460, 1.21], [460, 1.21], [606, 1.2], [606, 1.2], [644, 1.28], [644, 1.28]]}, {"at": "q = (1/4, 1/4, 1/2)", "percent_of_zone": 37.5, "modes_as_cm-1_and_gruneisen_parameter": [[64, -4.2], [64, -4.2], [89, -1.2], [89, -1.2], [101, -1.3], [101, -1.3], [175, 1.02], [175, 1.02], [200, 1.15], [200, 1.15], [260, 1.62], [260, 1.62], [323, 1.98], [323, 1.98], [346, 1.69], [346, 1.69], [374, 1.4], [374, 1.4], [462, 1.2], [462, 1.2], [603, 1.22], [603, 1.22], [644, 1.26], [644, 1.26]]}]}, "ground_state": {"method": "r²SCAN", "program": "dft", "energy_above_hull_meV_per_atom": 20, "magnetic_order": "none"}, "notes_on_the_results": {"notes": ["As a check, a set that samples the zone more coarsely (2 special wavevectors, in supercells of up to 32 atoms) gives a mean coefficient of 2.6 × 10⁻⁶/K and a mean Grüneisen parameter of 0.43, both at 300 K. Along an axis the two sets' coefficients differ by up to 0.4 × 10⁻⁶/K. Both sets were chosen by the learned potentials PET-OMAD and PET-MAD, which give 2.8 and 2.7 × 10⁻⁶/K for the mean coefficient at 300 K, on structures that the potentials relaxed and DFT didn't.", "In the coarser set of wavevectors, the Grüneisen parameters of the groups of modes differ by up to 0.01, and their mean frequencies by up to 1%.", "Modes with a negative Grüneisen parameter, which stiffen as the crystal swells, take 3.0 × 10⁻⁶/K from the mean coefficient, which is 55% of what the rest adds. In the coarser set that share is 54%. They lie at 70 cm⁻¹ on average, with 58% of their kinetic energy on Cu.", "In DFT the crystal has no imaginary mode at the wavevectors that were calculated for these numbers, near the volume that zero-point motion gives it. It is stable throughout the zone in the learned potentials PET-OMAD, PET-MAD and PET-OMat, on structures that the potentials relaxed and DFT didn't.", "A separate calculation of its harmonic spectrum, by frozen waves, found no imaginary mode at its own wavevectors."]}, "run_times": {"this_property": ["The learned potential PET-OMAD, relaxation, and quasi-harmonic phonons in supercells (8-atom unit cell): 2.5 min on 4 vCPUs (AMD EPYC).", "The learned potential PET-MAD, relaxation, and quasi-harmonic phonons in supercells (8-atom unit cell): 2.8 min on 4 vCPUs (AMD EPYC).", "The learned potential PET-OMat, relaxation, and quasi-harmonic phonons in supercells (8-atom unit cell): 3.0 min on 4 vCPUs (AMD EPYC).", "r²SCAN single point, 20 runs: from 7 s (8 atoms, 243 k-points) to 31 s (16 atoms, 64 k-points) on 4 vCPUs (AMD EPYC), summing to 5.2 min.", "r²SCAN single point, 76 runs: from 9 s (16 atoms, 80 k-points) to 29 s (32 atoms, 32 k-points) on 16 vCPUs (AMD EPYC), summing to 22 min.", "Together these used 6.8 vCPU-hours."]}}